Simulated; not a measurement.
{"formula": "Cr2GaC", "space_group": "P6_3/mmc", "property": "the elastic constants, and the bulk, shear and Young's moduli", "method": {"name": "small strains, starting from the crystal as relaxed in LAK", "program": "VASP 6.6.1", "run_in": "LAK", "as_run": ["VASP strained the relaxed crystal, in LAK."], "in_general": "The cell is strained slightly along each independent direction, its atoms are relaxed, and the elastic constants are read from the stresses, in the ground state's own method and magnetic order. The moduli are Hill's means for a dense polycrystal at 0 K. They say how a perfect crystal gives at first, and nothing of when it yields or breaks. Our DFT code, VASP or ABINIT gives the forces and stresses, and our own scripts fit the constants to them. Outside our DFT code they also relax the atoms, and they correct VASP's stress for its cutoff."}, "notes": ["VASP strained the relaxed crystal, in LAK."], "structure": {"cell": {"a": 2.997, "c": 12.769}, "sites": [["Cr", "4f", "1/3", "2/3", 0.5833], ["Ga", "2c", "1/3", "2/3", 0.25], ["C", "2a", 0, 0, 0]], "relaxed_in": "LAK", "starting_structure": "a calculated one from the Materials Project"}, "values": {"bulk_modulus_in_GPa": 136, "shear_modulus_in_GPa": 91, "Young's_modulus_in_GPa": 224}, "notes_on_the_results": {"notes": ["Elastic constants in GPa (atoms relaxed under strains of about 2%, x along a and y in the plane of a and b): C₁₁ = 265, C₁₂ = 89.7, C₁₃ = 64.1, C₃₃ = 258, C₄₄ = 90.1.", "A polycrystal, by Hill's mean: bulk modulus 136 GPa, shear modulus 91.4 GPa, Young's modulus 224 GPa, Poisson's ratio 0.23."]}, "run_times": {"this_calculation": ["The learned potential PET-OMat, finite-difference Hessian to precondition DFT's relaxation, 5 runs (8 atoms): 7 to 8 s each on 4 vCPUs (AMD EPYC), summing to 38 s.", "VASP, LAK relaxation in a fixed cell for the elastic constants, 5 runs (8 atoms, 3,174 k-points, spin-polarised): from 12 min (2 steps) to 8.0 h (10 steps) on 32 vCPUs, summing to 15 h.", "Together these used 471 vCPU-hours."]}}